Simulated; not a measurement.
{"formula": "YSc2In3Se6", "space_group": "C2/m", "property": "spin–orbit splittings at the band edges", "method": {"name": "r²SCAN with spin–orbit coupling", "program": "dft", "known_error": "In our tests on 11 semiconductors with no atom heavier than tellurium, r²SCAN's split-off energies were typically 5% under the measured ones (in Carrier and Wei, arXiv:cond-mat/0403409), while its gaps are usually too narrow, and its spin splittings have had only one test against measurement (Sakano et al., arXiv:1205.3005)."}, "notes": ["The bands, and so the gap, were made self-consistent with spin–orbit coupling, with no atom moved.", "The crystal has an inversion, which with time reversal keeps every level twofold, so no band's spins are split.", "Coordinates of k are in the reciprocal axes of the conventional cell."], "caution": "The crystal's structure or ground state is in some doubt; see the notes after the results.", "structure": {"cell": {"a": 6.879, "b": 11.895, "c": 7.959, "beta": 106.67}, "sites": [["Y", "2a", 0, 0, 0], ["Sc", "4g", 0, 0.3332, 0], ["In", "2d", 0, 0.5, 0.5], ["In", "4h", 0, 0.1625, 0.5], ["Se", "4i", 0.2799, 0, 0.7994], ["Se", "8j", 0.2414, 0.1733, 0.2053]], "relaxed_in": "r²SCAN+rVV10", "starting_structure": "a calculated one from the Alexandria database"}, "values": {"r²SCAN_gap_without_the_coupling_eV": 0.46, "r²SCAN_gap_with_the_coupling_eV": 0.44, "valence_top_at": "zone-boundary point k = (0, 0, 0.5)", "conduction_bottom_at": "zone-boundary point k = (0, 1, 0.5)", "valence_spin_splitting_meV": 0, "valence_spin_splitting_coefficient_α_eV_Å": 0, "conduction_spin_splitting_meV": 0, "conduction_spin_splitting_coefficient_α_eV_Å": 0}, "ground_state": {"method": "r²SCAN+rVV10", "program": "dft", "energy_above_hull_meV_per_atom": 40, "magnetic_order": "none"}, "notes_on_the_results": {"notes": ["Without the coupling, neither edge is a threefold level that lies clear of the other bands, so no split-off energy is given.", "The remaining notes are on the crystal's structure and ground state.", "In r²SCAN+rVV10, a gap as narrow as this crystal's is often half the real one, or less."]}, "run_times": {"this_property": ["r²SCAN single point (12 atoms, 30 k-points): 13 s on 4 vCPUs (AMD EPYC).", "r²SCAN single point (12 atoms, 160 k-points): 11 s on 16 vCPUs (AMD EPYC).", "r²SCAN single point with band energies, 2 runs (12 atoms, 84 k-points): 10 s (bands at 36 k-points) and 17 s (bands at 135 k-points) on 16 vCPUs (AMD EPYC).", "r²SCAN+SOC single point with band energies (12 atoms, 48 k-points, with a search for the band edges over many further k-points): 23 s on 16 vCPUs (AMD EPYC).", "Together these used 17 vCPU-minutes."]}}